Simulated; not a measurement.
{"formula": "AcCl3", "space_group": "P6_3/m", "property": "point defect", "of": {"defect": "Hf on Ac's site"}, "method": {"name": "HSE06 supercell at one k-point, with the atoms held where r²SCAN+rVV10 left them after a search in PBEsol, and corrected for its size", "program": "VASP 6.6.1, with our DFT code for the band gap and the permittivities, and pydefect 0.10.1 for the correction", "known_error": "Twenty donors' levels were 0.13 eV from measured ones on average, but the eight deeper than 0.1 eV were 0.3 off and the worst 1.2."}, "notes": ["Charges from +2 to −3 were calculated, in a supercell of 48 atoms whose images lie 11.9 Å apart. There, at one mean-value k-point, away from Γ, VASP relaxed 28 defect structures with PBEsol, and then, with r²SCAN+rVV10, the best at each charge that the defect held. A relaxation stops, often at its first step in the second functional, once it is predicted to gain under 4 meV more in the first or 8 meV in the second, and that gain is counted. One that runs out of steps may have up to 50 meV left. The size correction (after Kumagai and Oba) uses a static permittivity of 7.0 to 9.3 by axis.", "Each charge's spin was chosen at a k-point that splits degenerate levels, and in PBEsol unless another came close there, so a higher one may be the true one. Only the nearest neighbours are listed, so longer bonds may be left out.", "Spin–orbit coupling is left out, though it is strong in the 5d shell of Hf, so any level or spin that involves that shell is less sure.", "The remaining notes are on the crystal's structure and ground state.", "The gap of a halide in r²SCAN+rVV10 is typically 25 to 35% too narrow, by our tests."], "caution": "Some of these results are doubtful; see the notes after them.", "structure": {"cell": {"a": 7.615, "c": 4.553}, "sites": [["Ac", "2c", "1/3", "2/3", 0.25], ["Cl", "6h", 0.3861, 0.0867, 0.25]], "relaxed_in": "r²SCAN+rVV10", "starting_structure": "a measured one from the Crystallography Open Database"}, "values": {"host_band_gap_eV": 6.37, "stable_charges": [1, 0, -1, -2], "further_charges_may_be_stable": true, "transition_levels": [{"charges": "+1/0", "above_valence_band_eV": 3.9, "below_conduction_band_eV": 2.47}, {"charges": "0/-1", "above_valence_band_eV": 5.41, "below_conduction_band_eV": 0.96}, {"charges": "-1/-2", "above_valence_band_eV": 6.14, "below_conduction_band_eV": 0.23}]}, "ground_state": {"method": "r²SCAN+rVV10", "program": "our DFT code", "energy_above_hull_meV_per_atom": 0, "magnetic_order": "none"}, "notes_on_the_results": {"notes": ["VASP then ran HSE06 on six of the defect's structures and on the perfect cell, with the atoms held. Those are the states that were stable in r²SCAN or might become so, with any other spin that lay lowest in PBEsol but that neither of the two could hold, and the hybrid hasn't tested any other charge. The valence-band top is the perfect cell's highest level, moved by r²SCAN's step from its k-point to the true top, and the gap of 6.4 eV is HSE06's by our DFT code. These values leave out spin–orbit coupling, which narrows the ground state's gap by 0.05 eV.", "The study in r²SCAN has these doubts. At a charge of +2, but for the move of the valence-band top to HSE06's, holes are bound hardly more deeply than in the perfect crystal, if at all, and may lie on the host. So that charge isn't counted. Whether a charge more positive than +1 is stable isn't known, since that turns on an energy that this method can't give. The hybrid ran only on its structures, so a level beside a charge of +2 isn't settled here either.", "As the Fermi level rises through the gap, the defect's charge goes from +1 to 0, then −1, then −2. (+1/0) lies 3.90 eV above the valence-band top and 2.47 eV below the conduction-band bottom. (0/−1) lies 5.41 eV above the valence-band top and 0.96 eV below the conduction-band bottom. (−1/−2) lies 6.14 eV above the valence-band top and 0.23 eV below the conduction-band bottom.", "Counting from the valence-band top, the study from r²SCAN+rVV10's energies, in the same gap, has (+2/+1) at 0.13 eV; (+1/0) at 3.98 eV; (0/−1) at 5.48 eV; (−1/−2) at 6.06 eV. Not all of that study's levels are settled.", "At a charge of +1, it has 9 Cl at 2.70 to 2.79 Å, where Ac had 9 Cl at 3.02 to 3.04 Å. At a charge of 0, with one unpaired electron and 94% of the atoms' spin on one Hf, it has 8 Cl at 2.67 to 2.79 Å, where Ac had 9 Cl at 3.02 to 3.04 Å (of which 1 Cl is now 3.78 Å away), and lies 0.4 Å off the site. At a charge of −1, with two unpaired electrons and 90% of the atoms' spin on one Hf, it has 6 Cl at 2.57 to 2.76 Å, where Ac had 9 Cl at 3.02 to 3.04 Å (of which 3 Cl are now 4.08 to 4.11 Å away), and lies 1.0 Å off the site. At a charge of −2, with three unpaired electrons and 81% of the atoms' spin on one Hf, it has 6 Cl at 2.64 to 2.81 Å, where Ac had 9 Cl at 3.02 to 3.04 Å (of which 3 Cl are now 4.23 to 4.25 Å away), and lies 1.2 Å off the site.", "Where Hf has a partly filled d or f shell, its levels are less sure, since its structures and spins come from semilocal functionals, and a hybrid too can misplace such a shell. That near the conduction-band bottom, and at so high a charge, (−1/−2) may not lie in the gap at all, given the error of the correction for the cell's size.", "In r²SCAN another spin lay about as low at a charge of −2. The hybrid may not have been run with that spin, so such a charge may be more stable than it seems here.", "HSE06 often makes so wide a gap too narrow, by a few tenths of an eV or, in the widest, by over 2 eV, so levels may lie further from one edge or both than is given, and one just inside the true gap may be missed.", "The remaining notes are on the crystal's structure and ground state.", "Learned potentials relaxed some other structures of this formula and put them higher, and DFT didn't calculate them, so one may still be lower."]}, "run_times": {"this_property": ["Our DFT code, r²SCAN single point, 2 runs (8 atoms): 4 s (45 k-points) and 9 s (200 k-points) on 4 vCPUs (AMD EPYC).", "Our DFT code, r²SCAN single point with band energies, 3 runs (8 atoms): from 4 s (45 k-points, bands at 11 k-points) to 10 s (112 k-points, bands at 4 k-points) on 4 vCPUs (AMD EPYC), summing to 23 s.", "Our DFT code, HSE06 single point with band energies (8 atoms, 36 k-points, bands at 1 k-point): 40 s on 16 vCPUs (AMD EPYC).", "Our DFT code, r²SCAN DFPT Γ-point phonons, permittivity and Born charges with their ground state (8 atoms, 45 k-points, 96-point k-mesh for the field's response in a reduced basis, 640-point k-mesh for the sum of the electric susceptibility): 2.0 min on 16 vCPUs (AMD EPYC).", "pydefect, finite-size charge corrections, 36 runs: 2 s each on 4 vCPUs (Intel Xeon), summing to 72 s.", "Its runs, timed or not, include those on the perfect crystal, and the semilocal search for the defect's structures."]}}